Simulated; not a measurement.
{"formula": "Rh5Ir2Zn", "space_group": "I4/mmm", "property": "Bader charges", "method": {"name": "r²SCAN, with Bader's analysis of the density", "program": "our DFT code", "known_error": "In our tests on over 100 crystals, our DFT code's and VASP's mean charges of an element differed by 0.01 e in the median, and by about 0.3 e at most, in perchlorates, where our DFT code's match a calculation with all the electrons."}, "notes": ["Sites are numbered by element in the order of the structure's list, and are given only where an element's atoms differ by 0.05 e or more.", "A Bader charge is not an oxidation state: in a salt it's usually smaller, and in an alloy it also counts how the atoms share the space.", "Our own script averages the atoms' charges, and gives any maximum of the density on a bond between two like atoms of a non-metal or metalloid to those atoms.", "Electrons between the atoms, as in an electride, count as an atom's unless the density has a maximum there.", "The values leave out spin–orbit coupling."], "structure": {"cell": {"a": 3.814, "c": 15.227}, "sites": [["Rh", "2a", 0, 0, 0], ["Rh", "8g", 0, 0.5, 0.1267], ["Ir", "4e", 0, 0, 0.2512], ["Zn", "2b", 0, 0, 0.5]], "relaxed_in": "r²SCAN", "starting_structure": "a calculated one from the Alexandria database"}, "values": {"mean_charges_e": {"Rh": -0.07, "Ir": -0.07, "Zn": 0.5}, "charges_of_unlike_sites_e": {"Rh1": -0.21, "Rh2": -0.04}, "mean_basin_volumes_Å3": {"Rh": 14.2, "Ir": 14.6, "Zn": 10.6}}, "ground_state": {"method": "r²SCAN", "program": "our DFT code", "energy_above_hull_meV_per_atom": 46, "magnetic_order": "none"}, "run_times": {"this_property": ["Our DFT code, r²SCAN single point with Bader charges (8 atoms, 800 k-points): 22 s on 4 vCPUs (AMD EPYC)."]}}